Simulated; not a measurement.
{"formula": "Zr3Au4Sn4", "space_group": "I-42m", "property": "relaxed structure and formation energy", "method": {"name": "r²SCAN", "program": "our DFT code", "known_error": "On alloys and other crystals with few anions or none in our tests, it missed measured formation enthalpies by 0.05 eV per atom and volumes by 1.5% on average. Its competing phases and elements may have used any of our builds. Put on one zero, their energies agreed within 0.13 meV per atom in nine of ten, but about one magnetic run in fifty ended in another state."}, "notes": ["A learned potential took the relaxation's first steps, and DFT finished it. No distortion of lower symmetry was looked for, except any that an order of spins or orbitals brings, so the crystal may be unstable against one.", "The values with spin–orbit coupling rest on a further run, with no atom moved. All the others leave it out. In our tests on six compounds, our DFT code and VASP differed by 0.01 eV per atom on average in the coupling's effect on the formation energy.", "The hull is built from a list of measured and predicted phases of these elements, in the same method. Most of those were relaxed by a learned potential and then loosely by DFT, which in a few left the potential's cell as it was.", "In our tests the cohesive energies of 22 transition metals missed by 0.4 eV per atom on average, and a compound carries its elements' errors in proportion.", "A label such as Zr1 counts that element's sites, in the structure's order.", "The formation energy is relative to ω-Zr (lower in r²SCAN than its usual form), fcc Au and grey Sn.", "Our list of phases has no other structure of this formula, so none was compared.", "In an intermetallic compound, boride, carbide or silicide of a transition metal, the gap in r²SCAN can be too wide as well as too narrow."], "caution": "Some of these results are doubtful; see the notes after them.", "values": {"formation_energy_eV_per_atom": -0.515, "energy_above_hull_meV_per_atom": 0, "cohesive_energy_eV_per_atom": 4.5, "band_gap_eV": 0.5, "gap_is_direct": false, "least_direct_gap_eV": 1.03, "density_g_per_cm3": 9.54, "volume_Å3_per_atom": 24.32, "magnetic_order": "none", "formation_energy_with_spin_orbit_eV_per_atom": -0.549, "band_gap_with_spin_orbit_eV": 0.48, "least_direct_gap_with_spin_orbit_eV": 0.93, "dimensions_of_bonding": 3, "is_polar": false, "nearest_neighbours_Å": {"Zr–Au": 2.73, "Au–Sn": 2.75}, "neighbours": {"Zr1": "4 Au at 2.73 Å and 6 Sn (4 at 3.22 and 2 at 3.41 Å)", "Zr2": "4 Au at 2.77 Å and 6 Sn (2 at 3.22 and 4 at 3.23 Å)", "Au": "3 Zr (1 at 2.73 and 2 at 2.77 Å) and 4 Sn (1 at 2.75 and 3 at 2.81 Å)", "Sn1": "4 Au at 2.81 Å and 4 Zr at 3.22 Å", "Sn2": "4 Au (2 at 2.75 and 2 at 2.81 Å) and 5 Zr (4 at 3.23 and 1 at 3.41 Å)"}, "lowest_mixture_of_other_formulas": [{"formula": "ZrAu2", "space_group": "I4/mmm", "share_of_atoms": 0.545, "formation_energy_eV_per_atom": -0.637, "structure_is_from": "the Materials Project"}, {"formula": "ZrSn2", "space_group": "Fddd", "share_of_atoms": 0.273, "formation_energy_eV_per_atom": -0.434, "structure_is_from": "the Materials Project"}, {"formula": "Sn", "share_of_atoms": 0.182}], "energy_above_that_mixture_meV_per_atom": -49}, "structure": {"cell": {"a": 6.448, "c": 12.866}, "sites": [["Zr", "2a", 0, 0, 0], ["Zr", "4d", 0, 0.5, 0.25], ["Au", "8i", 0.2394, 0.2394, 0.1274], ["Sn", "4c", 0, 0.5, 0], ["Sn", "4e", 0, 0, 0.2651]], "relaxed_in": "r²SCAN", "before_relaxation": {"source": "a calculated one from the Open Quantum Materials Database", "space_group": "I-42m", "cell": {"a": 6.474, "c": 12.953}, "sites": [["Zr", "2a", 0, 0, 0], ["Zr", "4d", 0, 0.5, 0.25], ["Au", "8i", 0.2425, 0.2425, 0.1259], ["Sn", "4c", 0, 0.5, 0], ["Sn", "4e", 0, 0, 0.2629]]}}, "notes_on_the_results": {"notes": ["With a gap as narrow as this crystal's, r²SCAN can put the wrong valley lowest, as it does in Ge.", "The relaxed crystal is itself among the listed phases, one from OQMD.", "No moments survive from a start with parallel spins.", "The band gap is indirect, from the zone-boundary point k = (0.5, 0.5, 0) to the zone-boundary point k = (0, 0, 1). The least direct gap lies at the zone-boundary point k = (0, 0, 1). Here k is in the reciprocal axes of the conventional cell."]}, "run_times": {"relaxation_and_ground_state": ["The learned potential PET-MAD, first guess at the structure, which DFT may not use (11 atoms): 8 s on 4 vCPUs (AMD EPYC).", "Our DFT code, r²SCAN single point, 4 runs (11 atoms): from 12 s (75 k-points) to 18 s (147 k-points) on 4 vCPUs (AMD EPYC), summing to 58 s.", "Our DFT code, r²SCAN relaxation (11 atoms, 75 k-points, 5 steps): 22 s on 4 vCPUs (AMD EPYC).", "Our DFT code, r²SCAN single point with band energies, 2 runs (11 atoms, 5×5×5 k-mesh): 18 s (bands at 7 k-points) and 38 s (bands at 63 k-points) on 4 vCPUs (AMD EPYC).", "Our DFT code, r²SCAN+SOC single point with band energies (11 atoms, 75 k-points, bands at 9 k-points): 17 s on 16 vCPUs (AMD EPYC).", "Together these used 14 vCPU-minutes."]}}